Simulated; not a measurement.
{"material": "amorphous Hf₆₈Zr₁₉Ti₇Sr₆ oxide", "family": "amorphous high-κ oxides", "design": {"base": "Hf", "second": "Zr", "second_percent": 19, "third": "Sr", "third_percent": 6, "fourth": "Ti", "fourth_percent": 7, "nitrogen": 0}, "nominal_atomic_percent": {"Hf": 23.13, "O": 65.99, "Sr": 2.04, "Ti": 2.38, "Zr": 6.46}, "method": "One cell of this glass, which learned potentials quenched from the melt and DFT then relaxed. One cell's values scatter about the glass's. Springs kept the hot anions from pairing. So fast a quench leaves more disorder than a real glass has, and the composition may really crystallise or unmix. VASP then calculated the cells in r²SCAN+rVV10 at one k-point, without spin. A cell counts as relaxed if no force is over 0.15 eV/Å. A learned potential proposes how the ions follow a strain or a field, and directions in which it slides are pinned. That can leave one cell's modulus a fifth too high. The moduli are Voigt's averages, an upper bound. Neighbours are counted within 1.32 times the cation's usual distance to its three nearest anions, and their means are over the cations. The mean bond length averages each kind of bond's median. The formation energy is from the elements' crystals and molecules, whose runs had their own cutoff and k-meshes, with no correction. The electrons' responses are plain r²SCAN's. The spectrum is of independent electrons on a finer mesh, with the empty bands raised by HSE06's shift. Tauc's line is fitted where α is 30,000 to 200,000 per cm, and no gap is given where it ends well below the cells' lowest transitions. The index is at 633 nm, from ε∞ in a finite field, with that spectrum's dispersion.", "check_against_measurements": {"summary": "Against measurements on dense films and bulk glasses of oxides and oxynitrides, this method's mean error, and its root-mean-square error in a change, were: density 1% low and 5% (45 cases); Young's modulus 18% low and 21% (29 cases); index 1% high and 3% (34 cases); dielectric constant κ 3% low and 37% (76 cases); Tauc gap 13% low and 23% (31 cases, and 1 with no value). Over amorphous materials of all sorts, they were 1% high and 2% for 50 bond lengths, and 1% high and 13% for 53 coordination numbers. No formation energy or thermal conductivity was compared.", "properties": {"density": {"bar": "met", "least_change_taken_as_resolved": "12%"}, "Young's modulus": {"bar": "missed, with an error in a change of 21% (23% among films), against a bar of 11% and 64% for predicting no change", "least_change_taken_as_resolved": "26%"}, "refractive index": {"bar": "missed, with an error in a change of 4.1% among films, against a bar of 3.5% and 19% for predicting no change", "least_change_taken_as_resolved": "7%"}, "dielectric constant κ": {"bar": "missed, with an error in a change of 37% (45% among films), against a bar of 15% and 90% for predicting no change", "least_change_taken_as_resolved": "57%"}, "Tauc gap": {"bar": "missed, with an error in a change of 23%, against a bar of 9% and 39% for predicting no change", "least_change_taken_as_resolved": "26%"}, "mean bond length": {"bar": "missed, with an error in a change of 2.7% among films, against a bar of 2% and 22% for predicting no change", "least_change_taken_as_resolved": "4%"}, "mean coordination number": {"bar": "missed, with an error in a change of 13% (15% among films), against a bar of 10% and 69% for predicting no change", "least_change_taken_as_resolved": "17%"}}}, "atoms_in_the_cell": {"Hf": 23, "O": 66, "Sr": 2, "Ti": 2, "Zr": 7}, "density_g_per_cm3": 8.417, "youngs_modulus_gpa": 154.78, "mean_coordination": 6.735, "mean_bond_length_angstrom": 2.152, "formation_energy_ev_per_atom": -3.694, "static_dielectric_constant": 21.9, "refractive_index": 2.152, "tauc_gap_ev": 4.513, "bulk_modulus_gpa": 138.518, "shear_modulus_gpa": 58.907, "electronic_dielectric_constant": 4.487, "hse06_gap_between_levels_at_gamma_ev": 4.346, "failures": [], "structure_from_the_learned_potential": {"cubic_cell_side_angstrom": 10.679, "positions_angstrom": {"Hf": [[2.363, 8.245, 6.007], [7.693, 8.548, 9.216], [2.914, 0.844, 6.076], [1.341, 0.941, 3.183], [5.817, 5.113, 4.298], [0.526, 7.794, 2.556], [4.802, 6.676, 8.668], [4.548, 1.817, 2.622], [5.584, 6.756, 1.168], [5.345, 3.578, 7.198], [6.451, 0.711, 4.842], [10.563, 6.041, 8.209], [6.878, 9.59, 2.125], [1.788, 1.164, 10.262], [8.363, 2.803, 2.461], [5.418, 8.469, 5.862], [0.272, 5.824, 4.918], [8.555, 6.062, 2.111], [7.753, 4.576, 9.608], [10.271, 2.906, 8.739], [9.874, 10.632, 0.83], [3.588, 9.126, 2.952], [2.938, 4.561, 3.11]], "O": [[3.367, 2.723, 6.872], [10.272, 6.823, 1.025], [9.848, 4.59, 9.933], [0.865, 9.575, 6.461], [4.648, 3.619, 3.685], [2.231, 8.089, 1.519], [5.011, 2.998, 1.056], [1.916, 0.633, 8.243], [3.663, 4.8, 8.349], [6.636, 2.002, 3.258], [5.689, 3.17, 9.247], [10.661, 9.76, 2.538], [4.64, 5.639, 10.491], [10.295, 0.99, 9.709], [9.554, 6.955, 3.635], [9.632, 6.724, 6.361], [8.919, 4.534, 7.741], [8.311, 1.093, 1.224], [8.869, 9.728, 7.954], [9.706, 4.308, 1.921], [6.517, 7.734, 7.553], [6.104, 1.753, 6.785], [7.397, 4.688, 3.094], [5.911, 7.904, 9.977], [4.317, 4.943, 5.904], [8.295, 1.38, 5.556], [1.035, 9.762, 10.372], [7.372, 5.934, 0.417], [4.936, 8.641, 1.506], [9.69, 4.286, 4.918], [1.175, 5.711, 2.828], [1.315, 6.036, 9.85], [4.559, 5.966, 2.76], [2.596, 4.445, 1.108], [3.22, 7.97, 9.476], [2.54, 2.555, 2.909], [1.905, 4.493, 4.923], [7.138, 7.562, 2.348], [3.815, 9.797, 6.562], [4.011, 7.392, 7.011], [5.736, 0.453, 1.262], [0.411, 8.035, 8.702], [0.675, 1.309, 1.295], [3.135, 0.257, 2.023], [1.222, 1.607, 5.189], [8.609, 6.781, 8.811], [6.816, 9.919, 6.207], [8.136, 2.439, 8.99], [3.777, 7.898, 4.565], [1.079, 7.746, 4.492], [1.339, 3.116, 9.98], [1.504, 6.357, 6.695], [0.767, 4.071, 7.482], [6.592, 6.887, 5.142], [7.615, 3.375, 0.612], [4.414, 1.222, 4.716], [6.34, 5.293, 8.221], [9.984, 1.48, 7.297], [5.443, 9.715, 3.803], [6.719, 0.081, 9.246], [3.672, 1.625, 10.098], [9.98, 1.865, 3.432], [8.37, 9.213, 0.387], [7.888, 10.214, 3.621], [6.82, 4.321, 5.907], [2.34, 10.157, 4.315]], "Sr": [[4.478, 9.953, 10.065], [9.279, 9.064, 5.206]], "Ti": [[1.651, 7.858, 10.212], [2.606, 4.482, 6.689]], "Zr": [[6.548, 1.801, 10.602], [0.622, 4.892, 0.778], [7.827, 0.897, 7.607], [7.705, 6.035, 6.768], [3.776, 3.725, 10.231], [0.254, 10.087, 8.262], [10.033, 2.423, 5.395]]}}, "structure_relaxed_by_dft": {"cubic_cell_side_angstrom": 10.62, "positions_angstrom": {"Hf": [[2.352, 8.194, 5.978], [7.688, 8.437, 9.163], [2.818, 0.816, 5.941], [1.189, 1.01, 3.152], [5.794, 5.036, 4.253], [0.483, 7.809, 2.557], [4.824, 6.605, 8.599], [4.447, 1.851, 2.636], [5.543, 6.759, 1.128], [5.293, 3.521, 7.167], [6.391, 0.7, 4.855], [10.546, 5.989, 8.167], [6.848, 9.594, 2.083], [1.971, 0.994, 10.483], [8.251, 2.771, 2.441], [5.43, 8.371, 5.708], [0.249, 5.832, 4.872], [8.484, 6.041, 2.091], [7.705, 4.445, 9.55], [10.347, 2.824, 8.78], [9.774, 10.573, 0.808], [3.558, 9.144, 2.834], [2.908, 4.597, 3.094]], "O": [[3.321, 2.669, 6.801], [10.201, 6.791, 1.036], [9.829, 4.475, 9.909], [1.058, 9.739, 6.417], [4.54, 3.595, 3.734], [2.234, 8.013, 1.566], [4.914, 3.07, 1.115], [2.119, 0.434, 8.447], [3.67, 4.742, 8.28], [6.563, 2.049, 3.327], [5.693, 3.175, 9.212], [10.574, 9.778, 2.55], [4.575, 5.618, 10.415], [10.319, 0.933, 9.678], [9.469, 6.958, 3.616], [9.605, 6.738, 6.356], [8.904, 4.48, 7.689], [8.11, 0.943, 1.282], [8.88, 9.649, 7.931], [9.636, 4.268, 1.932], [6.54, 7.649, 7.467], [6.008, 1.657, 6.852], [7.353, 4.64, 3.055], [5.89, 7.847, 9.88], [4.278, 4.941, 5.874], [8.223, 1.4, 5.62], [0.949, 9.631, 10.44], [7.31, 5.827, 0.404], [4.945, 8.632, 1.496], [9.547, 4.362, 4.94], [1.139, 5.742, 2.865], [1.314, 6.008, 9.804], [4.558, 5.93, 2.744], [2.573, 4.524, 1.114], [3.267, 7.983, 9.442], [2.456, 2.584, 2.852], [1.837, 4.444, 4.892], [7.105, 7.541, 2.297], [3.827, 9.763, 6.457], [4.026, 7.406, 6.965], [5.573, 0.497, 1.442], [0.559, 8.007, 8.56], [0.502, 1.428, 1.292], [2.882, 0.303, 1.8], [1.151, 1.677, 5.142], [8.641, 6.709, 8.805], [6.756, 9.84, 6.225], [8.181, 2.396, 8.946], [3.671, 7.879, 4.472], [0.978, 7.808, 4.52], [1.534, 2.963, 9.958], [1.53, 6.304, 6.629], [0.801, 4.054, 7.503], [6.576, 6.791, 5.059], [7.516, 3.254, 0.615], [4.362, 1.209, 4.667], [6.34, 5.236, 8.158], [10.053, 1.445, 7.282], [5.403, 9.625, 3.836], [6.72, 0.063, 9.244], [3.871, 1.531, 10.063], [9.829, 1.886, 3.488], [8.337, 9.106, 0.388], [7.811, 10.16, 3.66], [6.761, 4.212, 5.869], [2.342, 10.221, 4.187]], "Sr": [[4.438, 10.055, 8.803], [9.261, 9.069, 5.211]], "Ti": [[1.707, 7.82, 10.164], [2.59, 4.453, 6.616]], "Zr": [[6.326, 1.711, 10.594], [0.596, 4.884, 0.816], [7.84, 0.871, 7.623], [7.718, 5.931, 6.703], [3.709, 3.708, 10.173], [0.341, 10.047, 8.259], [9.929, 2.491, 5.438]]}}, "run_times": ["melt and quench on the learned potential PET-MAD-S 1.6 (with VASP's single points, to correct its pressure), 6 runs (97 to 100 atoms): 6,597 to 13,693 s each on 4 vCPUs (AMD EPYC).", "r²SCAN+rVV10 relaxation in VASP, 6 runs (97 to 100 atoms): 328 to 9,647 s each on 16 vCPUs (AMD EPYC, Intel Xeon).", "r²SCAN response to a field in VASP, 4 runs (97 to 100 atoms): 1,720 to 2,522 s each on 16 vCPUs (AMD EPYC).", "r²SCAN+rVV10 force constants in VASP, 4 runs (97 to 100 atoms): 909 to 2,985 s each on 16 vCPUs (AMD EPYC).", "r²SCAN+rVV10 elastic constants in VASP, 6 runs (97 to 100 atoms): 1,239 to 1,744 s each on 16 vCPUs (AMD EPYC, Intel Xeon).", "HSE06 levels in VASP, 4 runs (97 to 100 atoms): 258 to 349 s each on 16 vCPUs (AMD EPYC, Intel Xeon).", "r²SCAN optical spectrum in VASP, 4 runs (97 to 100 atoms): 726 to 1,296 s each on 16 vCPUs (AMD EPYC)."]}